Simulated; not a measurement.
{"film": "amorphous In–Zn oxide (In:Zn = 1:1)", "defect": "one added H", "method": "Plane-wave PAW DFT in VASP 6.6.1, with the potentials In_d, Ga_d_GW, Zn, O and H, at 450 eV, in a periodic amorphous cell of about 72 metal atoms, made self-consistent at the one k-point (¼, ¼, ¼). Each run begins with a rough one in PBEsol, which in a charged cell gives a BRMIX warning, as it starts from neutral atoms. Every run is a single point at a structure that r²SCAN relaxed in our DFT code, in a cell that a learned potential had quenched. A defect's structure is a minimum from a search about one site. It needn't be the lowest there, nor its charge the stable one. The cell has one defect for about 100 O, and a uniform background cancels any charge. Its O are matched to the perfect film's by the least movement, which also names any vacant site, and a distance from the defect is from the nearest of that site and its H. r²SCAN and LAK are meta-GGAs, and HSE06 is a screened hybrid. A shift is a core electron's binding energy, as XPS sees it, less its element's mean in the perfect cell. An initial-state shift has no hole, and is that of the depth of r²SCAN's 1s level, for the metals too. A shift with the hole comes from the cost in total energy of taking an electron from one atom's O 1s, In 3d, Ga 2p or Zn 2p shell and out of the cell, while the valence electrons relax, without spin, and the atoms and the other core electrons are held. That cost less the 1s level's depth is set against its mean over eight O, or two atoms of that metal, drawn at random from the perfect cell, and the difference is added to the initial-state shift. A defect's cell is aligned with the perfect one on the levels of the half of the atoms that lie furthest from the defect. The atoms described are any hydroxyl's O, the nearest metal to any H on metal and, where electrons are trapped, the nearby metal or pair of metals whose spheres gain most s electrons in r²SCAN. Beside an H, those must also match the metals that hold the electrons in our DFT code. If that leaves no O or no metal, the most changed one is added, which is that within 4 Å whose 1s level the defect moves most, up or down. In, Ga and Zn count as bonded to O within 2.65, 2.35 and 2.5 Å, and to H within 2.45, 2.2 and 2.25, and H to O within 1.3.", "film's_making": "The film is modelled by 7 cubic, periodic and stoichiometric cells of 162 atoms, with no surface and no hydrogen of their own. A learned potential cooled each from a melt, at 10 K/ps from 1,900 to 700 K, at no pressure. 5 more of this film's cells were dropped for beginning to crystallise. r²SCAN relaxed the cells to zero pressure, though a cube keeps a shear stress of about 1 GPa, and aged them: it put a vacancy (neutral, and +2) or a proton at each O, or a hydride beside each metal atom, relaxed, undid that and relaxed again, and kept any form that was over 0.04 eV lower with no O–O or metal–metal bond. A wider search can still find lower ones. A sputtered or ALD film isn't made so, and its structure may differ.", "known_errors": "An initial-state shift can have the wrong sign beside a defect: in our first 450 or so defects, r²SCAN's hole added 0.4 to 1.0 eV at a hydroxyl, and took 0.3 to 1.0 eV from a metal with trapped electrons, 0.2 ± 0.1 from a hydride's metal and 0.1 ± 0.2 from an O beside a vacancy. Beside a charged defect that was alone, with no free carriers, the shifts would be roughly 0.2 eV higher for each positive charge and lower for each negative one, which can be 100% of them, and that isn't added. The few drawn atoms leave the zero of the shifts with a hole unsure by about 0.04 eV, or 8% of a shift of 0.5 eV. In five defects' cells, a cutoff of 600 eV or four k-points moved r²SCAN's shifts by at most 0.01 eV, or 2% of their mean size. Between gases, such shifts were within about 5% of those of PySCF with all electrons, though each metal had only two or three gases. No larger cell was tried, and no second code has repeated a film.", "lab_check": "Against hydroxyls' measured O 1s shifts in eight crystalline hydroxides and oxyhydroxides, r²SCAN's were 14% (0.16 eV) off on average, mostly too small, which passes our bar of 25%. LAK's and HSE06's were 12% off. In amorphous InGaZnO₄, ZnGa₂O₄ and ZnAl₂O₄, seven separations of O 1s from a metal's line, less the same in that metal's own oxide, were 92% (0.23 eV) off in r²SCAN, which misses that bar, though the sources themselves scatter by 0.1 to 0.3 eV. The shifts of metal–metal bonds in GaSe and InSe had the right sign and were 33% too small, but are too few for a test. No shift at a vacancy or a hydride was checked.", "series": "XPS shifts: added H atoms in amorphous In–Zn oxide (In:Zn = 1:1)", "cell": {"name": "cell 2, site 93", "atoms_with_no_defect": "In36 Zn36 O90", "side_Å": 12.77, "film's_density_g/cm³": 6.32}, "charge": "+1", "hydrogen_is": "a hydroxyl", "atoms_within_4_Å_of_the_defect_or_described_below,_by_their_numbers_in_this_cell,_xyz_in_Å": "H 162: 0.00 0.00 0.00; O 121: -0.79 0.49 -0.28; O 86: 2.18 -1.03 -0.61; Zn 37: -2.00 0.59 1.37; Zn 50: -1.53 -0.40 -1.97; O 128: -0.80 -2.15 -1.41; In 13: 2.45 1.00 -0.77; O 136: 2.09 1.47 1.29; O 97: 0.20 -2.21 1.84; O 139: -0.62 0.73 2.73; In 10: -0.87 2.55 -1.18; In 11: -1.46 -2.63 0.76; Zn 66: 0.43 2.28 2.16; O 161: 1.22 2.41 -1.78; O 93: -2.81 -1.14 1.18; In 25: 1.20 -2.70 -1.54; O 107: -0.75 3.14 0.86; Zn 56: 0.35 -0.95 3.27; O 158: -0.98 1.18 -3.10; O 156: -3.00 2.24 -1.24", "atoms": [{"line": "O 1s of atom 121", "is": "a hydroxyl's O", "neighbours_(and_how_many_O_each_metal_has)": "Zn at 2.04 Å (4 O), Zn at 2.05 Å (4 O), In at 2.24 Å (6 O); H at 0.970 Å", "from_the_defect_Å": 0.97, "in_the_perfect_film": "Zn at 2.00 Å (4 O), Zn at 2.06 Å (4 O), In at 2.16 Å (6 O), In at 2.32 Å (5 O)", "moved_from_there_Å": 0.42, "initial-state_shift_in_r²SCAN_eV": 1.16, "of_which_the_change_from_the_perfect_film_eV": 1.24, "shift_with_the_hole_eV": {"r²SCAN": 2.14, "LAK": 2.29, "HSE06": 2.16}}, {"line": "In 3d of atom 10", "is": "the most changed metal within 4 Å", "neighbours": "O at 2.11, 2.12, 2.15, 2.19, 2.24 and 2.36 Å; nearest metal In at 3.12 Å", "from_the_defect_Å": 2.94, "in_the_perfect_film": "O at 2.12, 2.16, 2.16, 2.18, 2.22 and 2.37 Å; nearest metal Zn at 3.00 Å", "moved_from_there_Å": 0.04, "initial-state_shift_in_r²SCAN_eV": -0.01, "of_which_the_change_from_the_perfect_film_eV": 0.26, "shift_with_the_hole_eV": {"r²SCAN": 0.05, "LAK": 0.07, "HSE06": 0.05}}], "other_atoms_within_4_Å": {"columns": "the atom (and its neighbours), its distance from the defect in Å, its initial-state shift in r²SCAN, and the change in that from the perfect film, in eV", "rows": ["O 86 (In3) 2.49 0.06 -0.17", "Zn 37 (4 O) 2.49 0.03 0.14", "Zn 50 (4 O) 2.52 0.38 0.14", "O 128 (In2Zn2) 2.69 0.50 0.01", "In 13 (5 O) 2.75 0.63 0.00", "O 136 (InZn3) 2.86 0.61 0.01", "O 97 (InZn2) 2.88 -0.15 0.03", "O 139 (InZn3) 2.89 0.20 0.19", "In 11 (5 O) 3.10 0.18 0.03", "Zn 66 (4 O) 3.17 0.29 0.09", "O 161 (In4) 3.24 0.98 0.34", "O 93 (InZn3) 3.25 0.13 0.12", "In 25 (5 O) 3.33 0.18 -0.02", "O 107 (In2Zn) 3.34 -0.12 0.11", "Zn 56 (4 O) 3.42 -0.07 0.12", "O 158 (In2Zn2) 3.46 0.67 0.28", "O 156 (In3Zn) 3.94 -0.41 0.08"]}, "initial-state_shifts_in_r²SCAN_of_the_cell's_89_O_other_than_a_hydroxyl's": {"mean_change_from_the_perfect_film_of_the_10_within_4_Å_eV": 0.1, "greatest_eV": {"here": 0.98, "at_the_same_sites_in_the_perfect_film": 0.64}, "number_over_+0.8_eV": {"here": 1, "at_the_same_sites_in_the_perfect_film": 0}}, "rough_addition_to_the_shifts_beside_the_defect_if_it_were_alone,_with_no_background_or_free_carriers,_as_a_point_charge_in_the_film's_calculated_static_permittivity_eV": 0.18, "mean_seconds_for_one_hole_on_16_vCPUs,_with_the_last_two_starting_from_r²SCAN's_orbitals": {"the start in PBEsol": 262, "r²SCAN": 572, "LAK": 502, "HSE06": 2106}, "run_times": ["r²SCAN ground state, with core levels and field gradients, in VASP, 2 runs (162 to 163 atoms): 508 to 1,083 s each on 16 vCPUs (AMD EPYC, Intel Xeon).", "single points with a core hole in r²SCAN, then LAK, then HSE06, in VASP, 2 runs (163 atoms): 3,250 to 3,637 s each on 16 vCPUs (AMD EPYC, Intel Xeon).", "LAK ground state, with core levels and field gradients, in VASP (163 atoms): 743 s on 16 vCPUs (AMD EPYC).", "HSE06 ground state, with core levels and field gradients, in VASP (163 atoms): 3,093 s on 16 vCPUs (AMD EPYC)."]}